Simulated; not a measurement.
{"formula": "CaBi2O4", "space_group": "C2/c", "property": "point defect", "of": {"defect": "interstitial H"}, "method": {"name": "DD-RSH-CAM supercell at one k-point, with the atoms held where r²SCAN left them after a search in PBEsol, and corrected for its size", "program": "VASP 6.6.1, with our DFT code for the band gap and the permittivities, and pydefect 0.10.1 for the correction", "known_error": "Hydrogen's levels were 0.13 eV from measured ones on average in eight semiconductors, though in wide gaps it came out deep where a shallow state is also seen."}, "notes": ["Charges from +1 to −1 were calculated, in a supercell of 56 atoms whose images lie 10.2 Å apart. There, at one mean-value k-point, away from Γ, VASP relaxed eleven defect structures with PBEsol, and then, with r²SCAN, the best at each charge that the defect held. A relaxation stops, often at its first step in the second functional, once it is predicted to gain under 4 meV more in the first or 8 meV in the second, and that gain is counted. One that runs out of steps may have up to 50 meV left. The size correction (after Kumagai and Oba) uses a static permittivity of 8 to 23 by axis.", "Only its likeliest places were calculated, so a lower one may have been missed. Only the nearest neighbours are listed, so longer bonds may be left out.", "In our tests on nine oxides of Zn, Cd or main-group metals, DD-RSH-CAM's gap was always wider than the measured one, by 0.7 eV on average. So this gap may be too wide, and levels may lie nearer one edge or both than is given.", "The remaining notes are on the crystal's structure and ground state.", "With spin–orbit coupling a gap in r²SCAN is usually too narrow, so it needn't be nearer the real one than the gap without."], "caution": "The crystal's structure or ground state is in some doubt; see the notes after the results.", "values": {"host_band_gap_eV": 4.57, "stable_charges": [1, -1], "transition_levels": [{"charges": "+1/-1", "above_valence_band_eV": 3.94, "below_conduction_band_eV": 0.64}]}, "structure": {"cell": {"a": 16.814, "b": 11.64, "c": 12.342, "beta": 125.02}, "sites": [["Ca", "8f", 0.0469, 0.1007, 0.4188], ["Ca", "8f", 0.2066, 0.2129, 0.3365], ["Bi", "8f", 0.0624, 0.4065, 0.4395], ["Bi", "8f", 0.0844, 0.26, 0.9888], ["Bi", "8f", 0.1472, 0.0976, 0.7683], ["Bi", "8f", 0.1911, 0.4618, 0.7844], ["O", "8f", 0.004, 0.1069, 0.9242], ["O", "8f", 0.0597, 0.3657, 0.6054], ["O", "8f", 0.0644, 0.2834, 0.1392], ["O", "8f", 0.1019, 0.062, 0.2844], ["O", "8f", 0.1452, 0.2722, 0.4532], ["O", "8f", 0.1873, 0.0826, 0.6356], ["O", "8f", 0.2002, 0.4899, 0.6216], ["O", "8f", 0.2239, 0.1844, 0.1595]], "relaxed_in": "r²SCAN", "starting_structure": "a calculated one from the Materials Project"}, "ground_state": {"method": "r²SCAN", "program": "our DFT code", "energy_above_hull_meV_per_atom": 0, "magnetic_order": "none"}, "notes_on_the_results": {"notes": ["VASP then ran DD-RSH-CAM on three of the defect's structures and on the perfect cell, with the atoms held. Those are the states that were stable in r²SCAN or might become so, and the hybrid hasn't tested any other charge. The valence-band top is the perfect cell's highest level, moved by r²SCAN's step from its k-point to the true top, and the gap of 4.6 eV is DD-RSH-CAM's by our DFT code. These values leave out spin–orbit coupling, which narrows the ground state's gap by 0.12 eV. DD-RSH-CAM's share of exact exchange falls from 100% at short range to 22% at long range, which is the inverse of the crystal's electronic permittivity, and is half way between at 0.4 Å.", "As the Fermi level rises through the gap, the defect's charge goes from +1 to −1. (+1/−1) lies 3.94 eV above the valence-band top and 0.64 eV below the conduction-band bottom. It takes more than one electron at once (negative U), and there the charge 0 lies 0.58 eV higher by a hydrogen-like estimate.", "Counting from the valence-band top, the study from r²SCAN's energies, in HSE06's gap of 3.7 eV, has (+1/−1) at 2.97 eV. That puts (+1/−1) 0.70 eV below HSE06's conduction-band bottom.", "At a charge of +1, it has 1 O at 1.04 Å. At a charge of −1, it has 3 Bi at 2.35 to 2.79 Å and 2 O at 2.74 to 2.77 Å.", "The remaining notes are on the crystal's structure and ground state.", "Learned potentials relaxed some other structures of this formula and put them higher, and DFT didn't calculate them, so one may still be lower.", "The ground state's band edges weren't searched for again with spin–orbit coupling, so its gap with that may be too wide.", "Without spin–orbit coupling, a wide gap in r²SCAN of an oxide of Bi is typically within about 10% of the measured edge of absorption."]}, "run_times": {"this_property": ["Our DFT code, r²SCAN DFPT permittivity and Born charges with their ground state (56 atoms, 12 k-points, further k-points of its own for the field's response): 97 s on 16 vCPUs (AMD EPYC).", "Our DFT code, RPA@r²SCAN dielectric matrix at one q-point with its ground state (56 atoms, 1 k-point, 4,126 empty bands, 100 eV screening cutoff): 5.3 min on 16 vCPUs (AMD EPYC).", "Our DFT code, DD-RSH-CAM single point (56 atoms, 9 k-points): 5.2 min on 32 vCPUs (AMD EPYC).", "Our DFT code, DD-RSH-CAM's screened stand-in single point with band energies (56 atoms, 9 k-points, bands at 1 k-point): 5.7 min on 32 vCPUs (AMD EPYC).", "Our DFT code, r²SCAN single point (56 atoms, 12 k-points): 10 s on 16 vCPUs (AMD EPYC).", "Our DFT code, HSE06 single point with band energies (56 atoms, 9 k-points, bands at 1 k-point): 4.9 min on 32 vCPUs (AMD EPYC).", "Our DFT code, r²SCAN single point with band energies (56 atoms, 3×3×3 k-mesh, bands at 4 k-points): 23 s on 16 vCPUs (AMD EPYC).", "Our DFT code, r²SCAN DFPT Γ-point phonons, permittivity and Born charges with their ground state (56 atoms, 12 k-points, further k-points of its own for the field's response): 6.2 min on 16 vCPUs (AMD EPYC).", "pydefect, finite-size charge corrections, 13 runs: 2 to 3 s each on 4 vCPUs, summing to 30 s.", "Its runs, timed or not, include those on the perfect crystal, and the semilocal search for the defect's structures."]}}